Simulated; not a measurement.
{"formula": "Ni4GeP", "space_group": "Pnma", "property": "optical response and colour of a metal", "method": {"name": "r²SCAN", "program": "dft", "known_error": "In our tests on 21 metals, its reflectance near 633 nm missed the measured one by 4 percentage points in the median, but by 19 to 28 in copper, TiN and AuAl₂, and in an earlier test by 38 in VN."}, "notes": ["The spectrum is that of independent particles, without local fields or spin–orbit coupling. The free electrons' damping isn't calculated, but taken as 0.1 eV. The transitions between bands are smeared by 0.1 eV, and their lifetimes, which would smooth peaks and dips, are left out.", "A reflectance is a flat surface's at normal incidence, and the colour is that of its mirror reflection in daylight. They and ε are means over polarisations. The film is free-standing and has that mean ε, and the sunlight is AM1.5G. The sphere is far smaller than the wavelength, and a value for a range is a mean over photon energy.", "The lowest plasmon is taken as the first energy at which ε₁ rises through zero with an ε₂ under 2, or under 5 if that zero is sharp. The strongest peak of energy loss can lie far higher. Over 8 eV ε₁ often grazes zero, so the plasmon can be many eV wide, and another zero could have counted. Its energy hasn't been tested against measurement."], "values": {"unscreened_plasma_energy_of_free_electrons_eV": 3.63, "least_unscreened_plasma_energy_over_polarisations_eV": 3.16, "polarisation_of_plasmon_and_onset": "along a", "lowest_plasmon_eV": 20.48, "interband_onset_eV": null, "reflectance_percent": {"450 nm": 51, "550 nm": 55, "633 nm": 56, "650 nm": 57}, "permittivity_at_633_nm": {"ε1": -1.7, "ε2": 22}, "interband_ε2": {"0.5 eV": 31, "0.75 eV": 21, "1 eV": 26, "1.25 eV": 36, "1.5 eV": 35, "2 eV": 21, "3 eV": 11, "5 eV": 8.6}, "plasmonic_quality_−ε1/ε2_at_633_nm": 0.08, "colour_CIELAB": {"L*": 79, "a*": -1, "b*": 4, "C*": 4}, "sunlight_absorbed_by_an_opaque_piece_percent": 43, "daylight_through_a_10_nm_film_percent": 23, "width_of_hyperbolic_range_eV": 0.0, "absorption_of_a_small_sphere_in_water_um2_per_um3": {"400 to 700 nm": 17, "700 to 1350 nm": 4.0}, "mean_interband_ε2_from_800_to_2500_nm": 29}, "structure": {"cell": {"a": 5.936, "b": 3.285, "c": 14.013}, "sites": [["Ni", "4c", 0.0061, 0.25, 0.0646], ["Ni", "4c", 0.0568, 0.25, 0.7929], ["Ni", "4c", 0.1251, 0.25, 0.3477], ["Ni", "4c", 0.1316, 0.25, 0.5492], ["Ge", "4c", 0.2519, 0.25, 0.1898], ["P", "4c", 0.2506, 0.25, 0.9407]], "relaxed_in": "r²SCAN", "starting_structure": "a calculated one from the Alexandria database"}, "ground_state": {"method": "r²SCAN", "program": "dft", "energy_above_hull_meV_per_atom": 20, "magnetic_order": "none"}, "notes_on_the_results": {"notes": ["The free electrons' plasma energy is 3.63 eV (4.0 along a, 3.2 along b and 3.7 along c). The plasmon is given for light polarised along a, where the crystal conducts best. That polarisation's ε₁ first rises through zero at 0.73 eV, but with an ε₂ of 22 that is too damped to count as a plasmon. The lowest zero that is sharp, or has little loss, is the plasmon at 20.48 eV.", "Up to 8 eV, the mean ε₂ of the transitions between bands has a local peak of 38 at 1.4 eV. For light polarised along a, the ε₂ of the transitions between bands is already over 1 at 0.3 eV, the lowest energy that is looked at, so no onset is given. A clear window, in which it stays under 1 just above the plasmon, is looked for only where the plasmon lies under 5 eV.", "At 633 nm, by axis, ε is −1.2 + 24i along a, 2.3 + 18i along b and −6.3 + 24i along c. Depending on the polarisation, it reflects 58% along a, 50% along b and 62% along c, a contrast of 12 points.", "The absorption of a small sphere of it in water has no strong, clear peak between 0.5 and 5 eV, but rises to 47 μm² per μm³ by 5 eV. The sphere's plasmon needs ε₁ near −3.5 and a small ε₂.", "From 7.12 eV to 8 eV, the highest that is looked at, ε₁ is negative for one polarisation and positive for another, and that is the widest of several such stretches. But to count as hyperbolic it has to be larger in size than ε₂ in both, and no such range is 0.05 eV wide. Within that stretch it comes nearest at 7.99 eV, where ε is 0.15 + 5.8i along a, −0.37 + 6.0i along b and 0.66 + 5.2i along c."]}, "run_times": {"this_property": ["r²SCAN single point with independent-particle optics (24 atoms, 252 k-points, 126-point k-mesh for the optics, 353 bands, k·p interpolation between the k-points): 6.1 min on 16 vCPUs (Intel Xeon)."]}}